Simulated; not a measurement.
{"formula": "Cs5AsP4Se12", "space_group": "P4_2/m", "property": "spin–orbit splittings at the band edges", "method": {"name": "r²SCAN with spin–orbit coupling", "program": "dft", "known_error": "In our tests on 11 semiconductors with no atom heavier than tellurium, r²SCAN's split-off energies were typically 5% under the measured ones (in Carrier and Wei, arXiv:cond-mat/0403409), while its gaps are usually too narrow, and its spin splittings have had only one test against measurement (Sakano et al., arXiv:1205.3005)."}, "notes": ["The bands, and so the gap, were made self-consistent with spin–orbit coupling, with no atom moved.", "The crystal has an inversion, which with time reversal keeps every level twofold, so no band's spins are split.", "The remaining notes are on the crystal's structure and ground state.", "The gap in r²SCAN+rVV10 is typically 20 to 30% too narrow, by our tests."], "values": {"r²SCAN_gap_without_the_coupling_eV": 1.81, "r²SCAN_gap_with_the_coupling_eV": 1.79, "valence_top_at": "Γ", "conduction_bottom_at": "M", "valence_spin_splitting_meV": 0, "valence_spin_splitting_coefficient_α_eV_Å": 0, "conduction_spin_splitting_meV": 0, "conduction_spin_splitting_coefficient_α_eV_Å": 0}, "structure": {"cell": {"a": 13.827, "c": 7.556}, "sites": [["Cs", "2a", 0, 0, 0], ["Cs", "4j", 0.3222, 0.341, 0], ["Cs", "4j", 0.3236, 0.9689, 0], ["As", "2c", 0, 0.5, 0], ["P", "4j", 0.1155, 0.7452, 0], ["P", "4j", 0.2039, 0.6066, 0], ["Se", "4j", 0.0349, 0.3091, 0], ["Se", "4j", 0.3555, 0.6331, 0], ["Se", "8k", 0.1485, 0.5263, 0.2332], ["Se", "8k", 0.1526, 0.8206, 0.2418]], "relaxed_in": "r²SCAN+rVV10", "starting_structure": "a measured one from the Crystallography Open Database"}, "ground_state": {"method": "r²SCAN+rVV10", "program": "dft", "energy_above_hull_meV_per_atom": 0, "magnetic_order": "none"}, "notes_on_the_results": {"notes": ["Without the coupling, neither edge is a threefold level that lies clear of the other bands, so no split-off energy is given."]}, "run_times": {"this_property": ["r²SCAN single point (44 atoms, 8 k-points): 43 s on 4 vCPUs (Intel Xeon).", "r²SCAN single point (44 atoms, 45 k-points): 24 s on 16 vCPUs (Intel Xeon).", "r²SCAN single point with band energies, 4 runs (44 atoms, 8 k-points): from 41 s (bands at 45 k-points) to 86 s (bands at 18 k-points) on 16 vCPUs, summing to 3.9 min.", "r²SCAN+SOC single point with band energies (44 atoms, 8 k-points, with a search for the band edges over many further k-points): 1.9 min on 16 vCPUs (Intel Xeon).", "Together these used 1.7 vCPU-hours."]}}